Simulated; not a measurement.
{"formula": "GeSi15", "space_group": "P1", "property": "spin–orbit splittings at the band edges", "method": {"name": "r²SCAN with spin–orbit coupling", "program": "dft", "known_error": "In our tests on 11 semiconductors with no atom heavier than tellurium, r²SCAN's split-off energies were typically 5% under the measured ones (in Carrier and Wei, arXiv:cond-mat/0403409), while its gaps are usually too narrow, and its spin splittings have had only one test against measurement (Sakano et al., arXiv:1205.3005)."}, "notes": ["The bands, and so the gap, were made self-consistent with spin–orbit coupling, with no atom moved.", "Coordinates of k are in the reciprocal axes of the conventional cell."], "values": {"r²SCAN_gap_without_the_coupling_eV": 0.76, "r²SCAN_gap_with_the_coupling_eV": 0.74, "valence_top_at": "Γ", "conduction_bottom_at": "near k = (0, 0.17, −0.17)", "valence_split_off_energy_eV": 0.063, "valence_spin_splitting_meV": 0, "conduction_spin_splitting_meV": 0}, "structure": {"cell": {"a": 8.628, "b": 9.451, "c": 9.45, "alpha": 70.53, "beta": 68.59, "gamma": 68.58}, "sites": [["Ge", "1a", 0, 0, 0], ["Ge", "1a", 0.2509, 0.3141, 0.8117], ["Si", "1a", 0.0006, 0.7513, 0.7488], ["Si", "1a", 0.0007, 0.0014, 0.7457], ["Si", "1a", 0.0007, 0.7504, 0.4994], ["Si", "1a", 0.25, 0.0633, 0.3113], ["Si", "1a", 0.2501, 0.3132, 0.5586], ["Si", "1a", 0.2512, 0.0629, 0.5605], ["Si", "1a", 0.2506, 0.5631, 0.0625], ["Si", "1a", 0.2512, 0.5674, 0.8116], ["Si", "1a", 0.2509, 0.8128, 0.3128], ["Si", "1a", 0.254, 0.8108, 0.0634], ["Si", "1a", 0.5003, 0.1252, 0.1252], ["Si", "1a", 0.5004, 0.3755, 0.124], ["Si", "1a", 0.5001, 0.6249, 0.3754], ["Si", "1a", 0.5, 0.3757, 0.3737], ["Si", "1a", 0.5008, 0.8763, 0.6247], ["Si", "1a", 0.5016, 0.6266, 0.6242], ["Si", "1a", 0.5016, 0.875, 0.8746], ["Si", "1a", 0.504, 0.1233, 0.8754], ["Si", "1a", 0.7469, 0.9364, 0.1905], ["Si", "1a", 0.7496, 0.4391, 0.9369], ["Si", "1a", 0.7494, 0.1887, 0.4371], ["Si", "1a", 0.7493, 0.6875, 0.1875], ["Si", "1a", 0.7506, 0.9382, 0.438], ["Si", "1a", 0.7506, 0.1888, 0.6863], ["Si", "1a", 0.7508, 0.4383, 0.6869], ["Si", "1a", 0.7511, 0.6883, 0.9367], ["Si", "1a", 0.997, 0.2532, 0.0022], ["Si", "1a", 0.9994, 0.2514, 0.2508], ["Si", "1a", 1, 0.5011, 0.4987], ["Si", "1a", 0.9998, 0.5014, 0.2493]], "relaxed_in": "r²SCAN", "starting_structure": "a calculated one from the Open Quantum Materials Database"}, "ground_state": {"method": "r²SCAN", "program": "dft", "energy_above_hull_meV_per_atom": 2, "magnetic_order": "none"}, "notes_on_the_results": {"notes": ["Without the coupling, the valence edge at Γ has three levels within 1.5 meV. With it, the second pair of levels there lies 1.1 meV lower than the first, and the third 63 meV lower. That fits one threefold level which the crystal field has split, with a split-off energy of 63 meV, though the levels' orbitals weren't examined.", "Without the coupling, the conduction edge isn't a threefold level that lies clear of the other bands, so it gets no split-off energy.", "Spins at the valence edge: the band's two branches lie within 1 meV of each other. At Γ the level is fourfold, or nearly, so no one linear coefficient describes it.", "Spins at the conduction edge: the band's two branches lie within 1 meV of each other. The edge lies 0.192 Å⁻¹ from Γ, where time reversal makes them meet, and 131 meV lower than the band there. That is more than the splitting, so the edge has been moved by something else, and no linear coefficient describes it.", "The remaining notes are on the crystal's structure and ground state.", "At its size, the gap in r²SCAN is typically 20 to 40% too narrow, by our tests, and can be under half the real one."]}, "run_times": {"this_property": ["r²SCAN+SOC single point with band energies (32 atoms, 36 k-points, with a search for the band edges over many further k-points): 2.8 min on 16 vCPUs (AMD EPYC)."]}}